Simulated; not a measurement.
{"formula": "ScZrCu10", "space_group": "Pmmm", "property": "plasma frequency and Fermi velocity", "method": {"name": "r²SCAN", "program": "The DFT code and BoltzTraP2 26.3.1", "known_error": "In our tests on 28 metals, its plasma frequencies missed the measured ones by 13% in the median and were mostly too high, most of all in the magnets Fe and FeSn, at 1.7 and 2.6 times the measured."}, "notes": ["BoltzTraP2 interpolated the bands from 1440 irreducible k-points. The sums over the Fermi surface are at 300 K, without spin–orbit coupling. The plasma frequency is Drude's, unscreened. All electrons are taken to have one mean free path λ, which isn't calculated. Correlations that make electrons heavier are left out."], "values": {"plasma_frequency_eV": 4.4, "rms_fermi_velocity_1e5_m_per_s": 3.62, "resistivity_times_mean_free_path_1e-16_ohm_m2": 10.3, "lowest_plasma_frequency_eV": 3.58, "highest_plasma_frequency_eV": 5.55, "resistivity_times_mean_free_path_along_best_axis_1e-16_ohm_m2": 6.81, "resistivity_times_mean_free_path_along_worst_axis_1e-16_ohm_m2": 13.9}, "structure": {"cell": {"a": 4.06, "b": 4.82, "c": 8.366}, "sites": [["Sc", "1a", 0, 0, 0], ["Zr", "1g", 0, 0.5, 0.5], ["Cu", "1d", 0.5, 0, 0.5], ["Cu", "1f", 0.5, 0.5, 0], ["Cu", "2q", 0, 0, 0.3321], ["Cu", "2r", 0, 0.5, 0.1655], ["Cu", "4v", 0.5, 0.2518, 0.2521]], "relaxed_in": "r²SCAN", "starting_structure": "a calculated one from the Alexandria database"}, "ground_state": {"method": "r²SCAN", "program": "dft", "energy_above_hull_meV_per_atom": 55, "magnetic_order": "none"}, "notes_on_the_results": {"notes": ["The plasma frequency is 5.55 eV along a, 3.79 along c and 3.58 along b, with a root mean square of 4.40. On their own k-mesh, these sums have 0.77 states per eV and atom at the Fermi level.", "The resistivity times λ is 6.81 × 10⁻¹⁶ Ω m² along a, 13.6 along c and 13.9 along b, with a harmonic mean of 10.3."]}, "run_times": {"this_property": ["r²SCAN single point with band energies, 9 runs (12 atoms, 280 k-points): from 21 s (bands at 92 k-points) to 51 s (bands at 320 k-points) on 16 vCPUs (Intel Xeon), summing to 4.7 min.", "BoltzTraP2, band interpolation and Boltzmann transport, 4 runs (12 atoms, 9 bands): from 3 s (92 irreducible k-points) to 16 s (1,440 irreducible k-points) on 4 vCPUs (AMD EPYC), summing to 28 s.", "Together these used 77 vCPU-minutes."]}}